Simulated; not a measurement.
{"fragment": "NH2NH", "formula": "H3N2", "covered_by": "F*, 8 in the cell, or 7.1 a nm²", "face": "Mo(110)", "about": "Part of a network of reactions for the thermal atomic layer deposition of Mo on itself. The slab was cut from the crystal at rev-vdW-DF2's lattice (a = 3.149 Å), and is 6.7 Å thick, with its lowest 50% of atoms held. In rev-vdW-DF2's tests of this slab with Cl, CO and an adatom, a finer k-mesh than the energies' moved an energy of adsorption by up to 0.03 eV (1.5%), a wider cell (where the site was the same) by 0.02 eV (0.8%), and more held layers by 0.02 eV (0.9%), where the percentages are of those energies' mean size. ", "method": "Plane-wave PAW DFT in our DFT code. rev-vdW-DF2 made the structures and vibrations, from starts that learned potentials proposed, and r²SCAN+rVV10, optB88-vdW and RPBE are single points on those structures. optB88-vdW is close kin to rev-vdW-DF2, so their agreement shows little. RPBE has no dispersion, so it binds large fragments too weakly, to the slab and to each other. A star marks what is adsorbed. Energies are electronic, with no zero-point energy unless they say so. PET-MAD ran with D3 dispersion. The slab is Mo64, with its lowest 32 atoms held, in a cell of 1.12 nm² by 22.5 Å, with a dipole correction. Its k-mesh is 2×2 shifted for structures and 3×3 for energies, which are extrapolated from a Gaussian smearing of 0.2 eV. Each energy had a search for lower electronic states. rev-vdW-DF2's also tested for a magnet, and the other methods have spin only where it found one. In a bond or a structure the slab's atoms are marked (s) and the layer's (l), and z is from the slab's highest atom under the layer alone. Atoms count as bonded within 1.22 times the sum of their covalent radii plus 0.1 Å, and hollows of different stacking aren't told apart. Wavenumbers are with the slab held still, so by the reduced mass the stretch of a bond to one of its atoms is too low, by up to about half where that atom is much the lighter. The layer is held still too, so the stretch of a heavy atom's bond to one of its light atoms can be several times too low. The layer's copies are spectators, and whatever the equation names is added to them. Every structure has that same count, which stay whole on the slab but are arranged anew, and its energy is taken against the layer alone, as its own search arranged it, which needn't be the lowest way. What is added can squeeze the spectators into the rest of a small cell, which can cost more than on a wide face at this coverage. Only a metal atom that is added, bare or in a complex, may bond to spectators, and not if one of its ligands is their like. Any other bond to one counts as another species, and so as another step. Whether such a layer would form, or last at a process's temperature, isn't tested here.", "the_layer_alone_in_rev-vdW-DF2": {"copies_by_their_bonds": {"F to 2 Mo": 8}}, "known_errors": ["Against 9 binding energies of H, O and small molecules on Ru, Rh and Ir, derived from measurements, the mean absolute error was 0.33 eV (29% of the mean size) in rev-vdW-DF2, 0.49 (43%) in r²SCAN+rVV10, 0.33 (29%) in optB88-vdW and 0.29 (25%) in RPBE. In rev-vdW-DF2, all of them were too strong. RPBE's error is mostly that of NH₃ and two alkanes, which it binds too weakly or not at all. In rev-vdW-DF2, 7 differences between them of over 0.2 eV (0.61 on average) were 25% off, and 100% had the right sign. So rev-vdW-DF2 missed our pass mark (0.2 eV and 25%, with differences under 50% off and 85% right in sign). Trends between faces are barely tested. No measured case had a halogen, a precursor or a large ligand, or was on Mo or a compound.", "That check is of clean faces. Among spectators only two values were checked, water's binding among O on Ru and CO's barrier to burning among O on Rh (with 0.44 of a layer, against the measured 0.5), and the mean absolute error was 0.18 eV (20% of the mean size) in rev-vdW-DF2, 0.33 (37%) in r²SCAN+rVV10, 0.18 (21%) in optB88-vdW and 0.27 (30%) in RPBE. These are too few for a pass.", "A lower arrangement may exist. A fragment that is no step's reactant has seldom had such a start.", "Of 161 random states and tops on covered faces, a search twice as long from another seed found one lower by over 0.1 eV for 29 (18%), by 1.12 eV at most, and only a higher one for 25. It found one for 1 of the 2 that had none.", "In 14 random cases with no spin in the narrower cells, VASP's r²SCAN+rVV10 gave the saddles' heights over their two ends within 0.008 eV of this program's on average (1.0% of their mean size), and 0.04 eV at worst."], "search": "The learned potential PET-MAD relaxed 56 starts, and then 32 changes to the lowest. Another learned potential relaxed the lowest again. DFT relaxed 3 of the proposed structures.", "reaction": "2 NH3(g) → NH2NH* + 1.5 H2(g)", "its_energy_eV": {"covered": {"rev-vdW-DF2": -0.12, "r²SCAN+rVV10": -0.22, "optB88-vdW": -0.13, "RPBE": 1.0, "range": "1.22 eV, 332% of their mean size (0.10 eV without RPBE)", "signs": "differ, but only by RPBE's"}, "clean": {"rev-vdW-DF2": -0.38, "r²SCAN+rVV10": -0.35, "optB88-vdW": -0.4, "RPBE": 0.56}}, "rise_from_the_clean_face_eV": {"rev-vdW-DF2": 0.26, "r²SCAN+rVV10": 0.13, "optB88-vdW": 0.27, "RPBE": 0.44, "range": "0.31 eV, 113% of their mean size (0.14 eV without RPBE)", "signs": "agree"}, "in_rev-vdW-DF2": {"bonded": "N to 2 Mo; N to 1 Mo", "bonded_on_the_clean_face": "N to 2 Mo; N to 1 Mo", "bonds_to_the_slab_Å": {"N1–Mo(s)": [2.16, 2.2], "N3–Mo(s)": [2.27]}, "own_bonds_Å": {"N1–H2": 1.03, "N1–N3": 1.45, "N3–H4": 1.03, "N3–H5": 1.03}, "bader_charge_e": -0.42, "bader_charges_e": {"N1": -0.84, "H2": 0.37, "N3": -0.73, "H4": 0.38, "H5": 0.39}, "work_function_eV": {"the_layer_alone": 5.54, "with_it": 4.7}, "wavenumbers_cm-1": "183 222 354 381 465 601 701 907 1060 1192 1305 1566 3266 3285 3351", "to_the_nearest_spectators_Å": ["H5–F(l) 2.44", "N1–F(l) 2.83", "H4–F(l) 3.06"], "structure_Å": "N1 0.00 0.00 1.65; H2 -0.58 -0.24 2.47; N3 1.23 0.67 2.06; H4 1.81 0.06 2.65; H5 1.02 1.54 2.56; Mo(s) 0.23 -1.52 0.08; Mo(s) -0.88 1.03 -0.03; Mo(s) 1.99 0.93 -0.06; F(l) 2.25 3.44 1.66; F(l) -1.52 -2.37 1.44; F(l) 4.18 -1.56 1.60"}, "run_times": ["a search for a fragment's layers with the learned potential PET-MAD (90 atoms): 5,253 s on 16 vCPUs (AMD EPYC).", "anneals by molecular dynamics, and relaxations with a learned potential, and not DFT (72 atoms): 98 s on one shared H100.", "relaxations with a learned potential, and not DFT, 2 runs (72 to 77 atoms): 1 to 2 s each on one shared H100.", "rev-vdW-DF2 relaxation of a slab in our DFT code, 8 runs (72 to 77 atoms): 40 to 343 s each on 16 vCPUs (AMD EPYC, Intel Xeon).", "rev-vdW-DF2 single point on a slab in our DFT code, with a search for lower electronic states, 3 runs (72 to 77 atoms): 21 to 324 s each on 16 vCPUs (AMD EPYC).", "a search for a fragment's poses with the learned potential PET-MAD (69 atoms): 88 s on 16 vCPUs (AMD EPYC).", "a search for a fragment's poses among spectators with the learned potential PET-MAD (77 atoms): 288 s on 16 vCPUs (Intel Xeon).", "r²SCAN+rVV10 single point on a slab in our DFT code, with a search for lower electronic states, 2 runs (72 to 77 atoms): 111 to 405 s each on 16 vCPUs (AMD EPYC, Intel Xeon).", "optB88-vdW single point on a slab in our DFT code, with a search for lower electronic states, 2 runs (72 to 77 atoms): 48 to 102 s each on 16 vCPUs (AMD EPYC, Intel Xeon).", "RPBE single point on a slab in our DFT code, with a search for lower electronic states, 2 runs (72 to 77 atoms): 32 to 65 s each on 16 vCPUs (AMD EPYC, Intel Xeon).", "rev-vdW-DF2 force constants of an adsorbate by finite differences in our DFT code (77 atoms): 477 s on 16 vCPUs (AMD EPYC)."]}